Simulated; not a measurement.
{"formula": "V2WSe6", "space_group": "C2/m", "property": "magnetic moments under pressure", "method": {"name": "r²SCAN+rVV10, from cells of slightly less and more volume with the shape and atoms relaxed, at 0 K", "program": "dft", "known_error": "In our tests of r²SCAN on three strongly magnetic metals, the net moment's fall with pressure was within 12% of the measured one in two of them, but three times too small in YFe₂, and in 29 crystals whose d ln m/d ln V was 1 or more, another meta-GGA found no magnetic order in half, and typically differed by a factor of two in the rest."}, "notes": ["Its molecules, chains or layers are only weakly bound to one another, so the modulus, and any slope per GPa, is rough.", "The values leave out spin–orbit coupling.", "The remaining notes are on the crystal's structure and ground state.", "Without a U, r²SCAN+rVV10 can turn an insulating sulfide or selenide with moments into a metal, as r²SCAN did GaV₄S₈ in our tests, though most such metals had no gap in HSE06 either.", "r²SCAN+rVV10 can give a metal moments that are too large, or that the real one lacks, and can choose the wrong order."], "caution": "The crystal's structure or ground state is in some doubt; see the notes after the results.", "values": {"log_moment_slope_with_log_volume": 1.1, "hydrostatic_bulk_modulus_GPa": 34.5}, "structure": {"cell": {"a": 16.035, "b": 3.346, "c": 7.479, "beta": 111.34}, "sites": [["V", "4i", 0.3423, 0, 0.6837], ["W", "2a", 0, 0, 0], ["Se", "4i", 0.1683, 0, 0.0822], ["Se", "4i", 0.1707, 0, 0.5734], ["Se", "4i", 0.497, 0, 0.2536]], "relaxed_in": "r²SCAN+rVV10", "starting_structure": "a calculated one from the Alexandria database"}, "ground_state": {"method": "r²SCAN+rVV10", "program": "dft", "energy_above_hull_meV_per_atom": 88, "magnetic_order": "antiferromagnetic"}, "notes_on_the_results": {"notes": ["With 2% less and more volume (steps of 0.02 in ln V), and the shape and atoms relaxed, in the same magnetic order, the pressure changes by +0.76 and −0.62 GPa, which is a bulk modulus of 34.5 GPa. Each 1% of volume changes a by 0.49%, b by 0.16% and c by 0.52%, and the angles too.", "The integral of the spin density's size, which is 0.38 μB per atom, changes by −2.37% when squeezed and by +2.03% when stretched, so d ln m/d ln V is 1.10.", "The remaining notes are on the crystal's structure and ground state.", "A non-collinear magnetic order, of which none was calculated, is likely to be lower."]}, "run_times": {"this_property": ["r²SCAN+rVV10 relaxation in a fixed cell, 9 runs (18 atoms, 225 k-points, spin-polarised): from 83 s (1 step) to 4.5 min (4 steps) on 16 vCPUs (Intel Xeon), summing to 23 min."]}}